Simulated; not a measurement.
{"formula": "NiCuZn2", "space_group": "Fm-3m", "property": "plasma frequency and Fermi velocity", "method": {"name": "r²SCAN", "program": "The DFT code and BoltzTraP2 26.3.1", "known_error": "In our tests on 28 metals, its plasma frequencies missed the measured ones by 13% in the median and were mostly too high, most of all in the magnets Fe and FeSn, at 1.7 and 2.6 times the measured."}, "notes": ["BoltzTraP2 interpolated the bands from 145 irreducible k-points. The sums over the Fermi surface are at 300 K, without spin–orbit coupling. The plasma frequency is Drude's, unscreened. All electrons are taken to have one mean free path λ, which isn't calculated. Correlations that make electrons heavier are left out."], "values": {"plasma_frequency_eV": 8.17, "rms_fermi_velocity_1e5_m_per_s": 9.11, "resistivity_times_mean_free_path_1e-16_ohm_m2": 6.76}, "structure": {"cell": {"a": 5.767}, "sites": [["Ni", "4a", 0, 0, 0], ["Cu", "4b", 0.5, 0.5, 0.5], ["Zn", "8c", 0.25, 0.25, 0.25]], "relaxed_in": "r²SCAN", "starting_structure": "a calculated one from the Open Quantum Materials Database"}, "ground_state": {"method": "r²SCAN", "program": "dft", "energy_above_hull_meV_per_atom": 13, "magnetic_order": "none"}, "notes_on_the_results": {"notes": ["On their own k-mesh, these sums have 0.37 states per eV and atom at the Fermi level."]}, "run_times": {"this_property": ["r²SCAN single point with band energies, 3 runs (4 atoms, 1,024 k-points): from 8 s (bands at 72 k-points) to 16 s (bands at 320 k-points) on 4 vCPUs (Intel Xeon), summing to 34 s.", "BoltzTraP2, band interpolation and Boltzmann transport, 2 runs (4 atoms, 3 bands): 14 s (145 irreducible k-points) and 15 s (72 irreducible k-points) on 4 vCPUs (Intel Xeon).", "Together these used 4.2 vCPU-minutes."]}}